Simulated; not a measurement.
{"formula": "Na(N2H4)2(BH4)", "space_group": "Cc", "property": "infrared spectrum", "method": {"name": "r²SCAN, from the harmonic vibrations at Γ and the Born charges", "program": "dft", "known_error": "In our tests of r²SCAN on 200 measured infrared and Raman lines of 41 crystals, half of the frequencies were within 1.6% and nine in ten within 7%, soft ones worst, but no intensity was compared with a measurement."}, "notes": ["By symmetry, the optical modes are 52A′ + 53A″, seen in both Raman and infrared spectra.", "Only a few kinds of bond are examined in naming a mode's motion, so it may also stretch others.", "The lines are at their harmonic, transverse frequencies. Stability away from Γ wasn't calculated. Intensities are areas, averaged over directions and for a mole of the formula as it's written. A relative one has the largest as 100. Brackets give the direction of the field that is absorbed. Only the main shares of the kinetic energy are given.", "Harmonic stretches of bonds to H lie several per cent above the real ones.", "The remaining notes are on the crystal's structure and ground state.", "The gap in r²SCAN is typically 20 to 30% too narrow, by our tests."], "caution": "Some of these results are doubtful; see the notes after them.", "structure": {"cell": {"a": 6.333, "b": 11.392, "c": 8.457, "beta": 101.6}, "sites": [["Na", "4a", 0, 0.077, 0.0011], ["B", "4a", 0.2232, 0.2515, 0.2496], ["N", "4a", 0.1973, 0.0924, 0.6558], ["N", "4a", 0.2127, 0.434, 0.668], ["N", "4a", 0.2918, 0.4086, 0.837], ["N", "4a", 0.2856, 0.0778, 0.8261], ["H", "4a", 0.0664, 0.2671, 0.14], ["H", "4a", 0.0751, 0.3874, 0.628], ["H", "4a", 0.0739, 0.1505, 0.6486], ["H", "4a", 0.1716, 0.373, 0.8855], ["H", "4a", 0.1712, 0.4797, 0.1619], ["H", "4a", 0.1683, 0.2473, 0.3803], ["H", "4a", 0.3085, 0.1323, 0.6023], ["H", "4a", 0.3119, 0.1597, 0.2255], ["H", "4a", 0.3362, 0.007, 0.3398], ["H", "4a", 0.3474, 0.3331, 0.2513], ["H", "4a", 0.405, 0.3448, 0.8411], ["H", "4a", 0.4192, 0.1293, 0.8564]], "relaxed_in": "r²SCAN", "starting_structure": "a calculated one from the Materials Cloud three-dimensional crystals database, as copied in the data set Massive Atomic Diversity"}, "values": {"infrared_active_lines": 105, "strongest_line_cm-1": 2383, "its_intensity_km_per_mol": 338, "total_intensity_km_per_mol": 4057, "highest_polar_longitudinal_frequency_cm-1": 3501, "lines": [{"frequency_cm-1": 68, "symmetry": "A″ (∥ b)", "relative_intensity": 0, "raman_active": true, "kinetic_energy": "N 48%, Na 27%, H 16%"}, {"frequency_cm-1": 72, "symmetry": "A′ (⊥ b)", "relative_intensity": 0, "raman_active": true, "kinetic_energy": "N 55%, H 19%, Na 18%", "motion": "shifts N₂H₄ groups"}, {"frequency_cm-1": 79, "symmetry": "A″ (∥ b)", "relative_intensity": 0, "raman_active": true, "kinetic_energy": "N 53%, H 36%"}, {"frequency_cm-1": 86, "symmetry": "A′ (⊥ b)", "relative_intensity": 8, "raman_active": true, "kinetic_energy": "N 38%, H 31%, B 23%"}, {"frequency_cm-1": 87, "symmetry": "A″ (∥ b)", "relative_intensity": 0, "raman_active": true, "kinetic_energy": "N 53%, Na 25%", "motion": "shifts N₂H₄ groups"}, {"frequency_cm-1": 94, "symmetry": "A′ (⊥ b)", "relative_intensity": 1, "raman_active": true, "kinetic_energy": "N 42%, Na 39%, H 17%"}, {"frequency_cm-1": 111, "symmetry": "A″ (∥ b)", "relative_intensity": 0, "raman_active": true, "kinetic_energy": "N 65%, H 19%", "motion": "shifts N₂H₄ groups"}, {"frequency_cm-1": 114, "symmetry": "A′ (⊥ b)", "relative_intensity": 4, "raman_active": true, "kinetic_energy": "N 69%, H 23%", "motion": "shifts N₂H₄ groups"}, {"frequency_cm-1": 119, "symmetry": "A′ (⊥ b)", "relative_intensity": 2, "raman_active": true, "kinetic_energy": "N 49%, H 26%, Na 22%"}, {"frequency_cm-1": 123, "symmetry": "A″ (∥ b)", "relative_intensity": 0, "raman_active": true, "kinetic_energy": "N 65%, Na 16%", "motion": "shifts N₂H₄ groups"}, {"frequency_cm-1": 131, "symmetry": "A′ (⊥ b)", "relative_intensity": 16, "raman_active": true, "kinetic_energy": "N 54%, H 25%, B 19%"}, {"frequency_cm-1": 138, "symmetry": "A″ (∥ b)", "relative_intensity": 3, "raman_active": true, "kinetic_energy": "N 51%, H 33%"}, {"frequency_cm-1": 146, "symmetry": "A″ (∥ b)", "relative_intensity": 1, "raman_active": true, "kinetic_energy": "H 32%, N 27%, B 21%"}, {"frequency_cm-1": 157, "symmetry": "A″ (∥ b)", "relative_intensity": 1, "raman_active": true, "kinetic_energy": "N 72%, H 17%", "motion": "shifts N₂H₄ groups"}, {"frequency_cm-1": 157, "symmetry": "A′ (⊥ b)", "relative_intensity": 1, "raman_active": true, "kinetic_energy": "N 68%, H 17%", "motion": "shifts N₂H₄ groups"}, {"frequency_cm-1": 162, "symmetry": "A″ (∥ b)", "relative_intensity": 0, "raman_active": true, "kinetic_energy": "H 32%, B 31%, N 29%"}, {"frequency_cm-1": 165, "symmetry": "A′ (⊥ b)", "relative_intensity": 4, "raman_active": true, "kinetic_energy": "H 40%, B 29%, N 23%"}, {"frequency_cm-1": 172, "symmetry": "A″ (∥ b)", "relative_intensity": 1, "raman_active": true, "kinetic_energy": "N 43%, Na 31%, H 22%"}, {"frequency_cm-1": 176, "symmetry": "A′ (⊥ b)", "relative_intensity": 3, "raman_active": true, "kinetic_energy": "N 53%, H 20%, Na 19%"}, {"frequency_cm-1": 182, "symmetry": "A′ (⊥ b)", "relative_intensity": 11, "raman_active": true, "kinetic_energy": "Na 33%, N 32%, H 26%"}, {"frequency_cm-1": 191, "symmetry": "A″ (∥ b)", "relative_intensity": 0, "raman_active": true, "kinetic_energy": "H 43%, N 39%"}, {"frequency_cm-1": 194, "symmetry": "A′ (⊥ b)", "relative_intensity": 4, "raman_active": true, "kinetic_energy": "N 57%, H 34%", "motion": "turns N₂H₄ groups"}, {"frequency_cm-1": 207, "symmetry": "A″ (∥ b)", "relative_intensity": 3, "raman_active": true, "kinetic_energy": "N 36%, Na 26%, H 21%"}, {"frequency_cm-1": 212, "symmetry": "A′ (⊥ b)", "relative_intensity": 14, "raman_active": true, "kinetic_energy": "Na 27%, B 25%, H 24%"}, {"frequency_cm-1": 216, "symmetry": "A″ (∥ b)", "relative_intensity": 19, "raman_active": true, "kinetic_energy": "H 31%, B 31%, N 28%"}, {"frequency_cm-1": 217, "symmetry": "A′ (⊥ b)", "relative_intensity": 2, "raman_active": true, "kinetic_energy": "H 58%, B 21%, N 18%"}, {"frequency_cm-1": 223, "symmetry": "A″ (∥ b)", "relative_intensity": 0, "raman_active": true, "kinetic_energy": "B 37%, H 27%, N 24%"}, {"frequency_cm-1": 232, "symmetry": "A′ (⊥ b)", "relative_intensity": 1, "raman_active": true, "kinetic_energy": "Na 37%, N 34%, H 17%"}, {"frequency_cm-1": 234, "symmetry": "A″ (∥ b)", "relative_intensity": 3, "raman_active": true, "kinetic_energy": "N 45%, H 27%, Na 26%"}, {"frequency_cm-1": 238, "symmetry": "A″ (∥ b)", "relative_intensity": 0, "raman_active": true, "kinetic_energy": "H 41%, N 33%, Na 20%"}, {"frequency_cm-1": 244, "symmetry": "A′ (⊥ b)", "relative_intensity": 0, "raman_active": true, "kinetic_energy": "N 47%, H 30%, Na 18%", "motion": "turns N₂H₄ groups"}, {"frequency_cm-1": 279, "symmetry": "A″ (∥ b)", "relative_intensity": 0, "raman_active": true, "kinetic_energy": "H 82%"}, {"frequency_cm-1": 280, "symmetry": "A′ (⊥ b)", "relative_intensity": 0, "raman_active": true, "kinetic_energy": "H 83%", "motion": "turns BH₄ groups"}, {"frequency_cm-1": 295, "symmetry": "A″ (∥ b)", "relative_intensity": 0, "raman_active": true, "kinetic_energy": "H 73%, N 16%"}, {"frequency_cm-1": 313, "symmetry": "A′ (⊥ b)", "relative_intensity": 4, "raman_active": true, "kinetic_energy": "H 76%"}, {"frequency_cm-1": 330, "symmetry": "A″ (∥ b)", "relative_intensity": 0, "raman_active": true, "kinetic_energy": "H 79%", "motion": "turns BH₄ groups"}, {"frequency_cm-1": 333, "symmetry": "A′ (⊥ b)", "relative_intensity": 0, "raman_active": true, "kinetic_energy": "H 83%", "motion": "turns N₂H₄ groups"}, {"frequency_cm-1": 386, "symmetry": "A″ (∥ b)", "relative_intensity": 56, "raman_active": true, "kinetic_energy": "H 92%", "motion": "turns N₂H₄ groups"}, {"frequency_cm-1": 410, "symmetry": "A′ (⊥ b)", "relative_intensity": 54, "raman_active": true, "kinetic_energy": "H 92%", "motion": "turns N₂H₄ groups"}, {"frequency_cm-1": 428, "symmetry": "A′ (⊥ b)", "relative_intensity": 9, "raman_active": true, "kinetic_energy": "H 89%", "motion": "bends N₂H₄ groups"}, {"frequency_cm-1": 454, "symmetry": "A″ (∥ b)", "relative_intensity": 8, "raman_active": true, "kinetic_energy": "H 87%", "motion": "bends N₂H₄ groups"}, {"frequency_cm-1": 496, "symmetry": "A′ (⊥ b)", "relative_intensity": 0, "raman_active": true, "kinetic_energy": "H 92%", "motion": "bends N₂H₄ groups"}, {"frequency_cm-1": 527, "symmetry": "A″ (∥ b)", "relative_intensity": 0, "raman_active": true, "kinetic_energy": "H 91%", "motion": "bends N₂H₄ groups"}, {"frequency_cm-1": 892, "symmetry": "A″ (∥ b)", "relative_intensity": 9, "raman_active": true, "kinetic_energy": "N 68%, H 32%", "motion": "stretches N–N"}, {"frequency_cm-1": 893, "symmetry": "A′ (⊥ b)", "relative_intensity": 37, "raman_active": true, "kinetic_energy": "N 68%, H 32%", "motion": "stretches N–N"}, {"frequency_cm-1": 906, "symmetry": "A″ (∥ b)", "relative_intensity": 0, "raman_active": true, "kinetic_energy": "N 73%, H 27%", "motion": "stretches N–N"}, {"frequency_cm-1": 912, "symmetry": "A′ (⊥ b)", "relative_intensity": 0, "raman_active": true, "kinetic_energy": "N 74%, H 26%", "motion": "stretches N–N"}, {"frequency_cm-1": 1077, "symmetry": "A′ (⊥ b)", "relative_intensity": 32, "raman_active": true, "kinetic_energy": "H 84%", "motion": "bends N₂H₄ groups"}, {"frequency_cm-1": 1079, "symmetry": "A″ (∥ b)", "relative_intensity": 4, "raman_active": true, "kinetic_energy": "H 83%, B 15%", "motion": "bends BH₄ groups"}, {"frequency_cm-1": 1081, "symmetry": "A′ (⊥ b)", "relative_intensity": 76, "raman_active": true, "kinetic_energy": "H 84%", "motion": "bends BH₄ groups"}, {"frequency_cm-1": 1088, "symmetry": "A′ (⊥ b)", "relative_intensity": 27, "raman_active": true, "kinetic_energy": "H 83%, B 15%", "motion": "bends BH₄ groups"}, {"frequency_cm-1": 1089, "symmetry": "A″ (∥ b)", "relative_intensity": 2, "raman_active": true, "kinetic_energy": "H 84%, B 15%", "motion": "bends BH₄ groups"}, {"frequency_cm-1": 1112, "symmetry": "A″ (∥ b)", "relative_intensity": 27, "raman_active": true, "kinetic_energy": "H 84%", "motion": "bends N₂H₄ groups"}, {"frequency_cm-1": 1113, "symmetry": "A′ (⊥ b)", "relative_intensity": 8, "raman_active": true, "kinetic_energy": "H 80%", "motion": "bends BH₄ groups"}, {"frequency_cm-1": 1115, "symmetry": "A″ (∥ b)", "relative_intensity": 0, "raman_active": true, "kinetic_energy": "H 81%", "motion": "bends BH₄ groups"}, {"frequency_cm-1": 1126, "symmetry": "A′ (⊥ b)", "relative_intensity": 3, "raman_active": true, "kinetic_energy": "H 85%", "motion": "bends N₂H₄ groups"}, {"frequency_cm-1": 1129, "symmetry": "A″ (∥ b)", "relative_intensity": 0, "raman_active": true, "kinetic_energy": "H 85%", "motion": "bends N₂H₄ groups"}, {"frequency_cm-1": 1133, "symmetry": "A′ (⊥ b)", "relative_intensity": 21, "raman_active": true, "kinetic_energy": "H 70%, N 29%", "motion": "bends N₂H₄ groups"}, {"frequency_cm-1": 1142, "symmetry": "A″ (∥ b)", "relative_intensity": 13, "raman_active": true, "kinetic_energy": "H 71%, N 28%", "motion": "bends N₂H₄ groups"}, {"frequency_cm-1": 1161, "symmetry": "A″ (∥ b)", "relative_intensity": 3, "raman_active": true, "kinetic_energy": "H 74%, N 25%", "motion": "bends N₂H₄ groups"}, {"frequency_cm-1": 1170, "symmetry": "A′ (⊥ b)", "relative_intensity": 0, "raman_active": true, "kinetic_energy": "H 75%, N 24%", "motion": "bends N₂H₄ groups"}, {"frequency_cm-1": 1223, "symmetry": "A″ (∥ b)", "relative_intensity": 0, "raman_active": true, "kinetic_energy": "H 100%", "motion": "bends BH₄ groups"}, {"frequency_cm-1": 1224, "symmetry": "A′ (⊥ b)", "relative_intensity": 0, "raman_active": true, "kinetic_energy": "H 99%", "motion": "bends BH₄ groups"}, {"frequency_cm-1": 1257, "symmetry": "A″ (∥ b)", "relative_intensity": 0, "raman_active": true, "kinetic_energy": "H 100%", "motion": "bends BH₄ groups"}, {"frequency_cm-1": 1258, "symmetry": "A′ (⊥ b)", "relative_intensity": 0, "raman_active": true, "kinetic_energy": "H 100%", "motion": "bends BH₄ groups"}, {"frequency_cm-1": 1337, "symmetry": "A″ (∥ b)", "relative_intensity": 0, "raman_active": true, "kinetic_energy": "H 83%, N 17%", "motion": "bends N₂H₄ groups"}, {"frequency_cm-1": 1340, "symmetry": "A′ (⊥ b)", "relative_intensity": 2, "raman_active": true, "kinetic_energy": "H 83%, N 16%", "motion": "bends N₂H₄ groups"}, {"frequency_cm-1": 1348, "symmetry": "A′ (⊥ b)", "relative_intensity": 1, "raman_active": true, "kinetic_energy": "H 84%, N 16%", "motion": "bends N₂H₄ groups"}, {"frequency_cm-1": 1351, "symmetry": "A″ (∥ b)", "relative_intensity": 0, "raman_active": true, "kinetic_energy": "H 83%, N 17%", "motion": "bends N₂H₄ groups"}, {"frequency_cm-1": 1353, "symmetry": "A′ (⊥ b)", "relative_intensity": 2, "raman_active": true, "kinetic_energy": "H 83%, N 17%", "motion": "bends N₂H₄ groups"}, {"frequency_cm-1": 1356, "symmetry": "A″ (∥ b)", "relative_intensity": 0, "raman_active": true, "kinetic_energy": "H 83%, N 17%", "motion": "bends N₂H₄ groups"}, {"frequency_cm-1": 1366, "symmetry": "A″ (∥ b)", "relative_intensity": 0, "raman_active": true, "kinetic_energy": "H 85%", "motion": "bends N₂H₄ groups"}, {"frequency_cm-1": 1374, "symmetry": "A′ (⊥ b)", "relative_intensity": 0, "raman_active": true, "kinetic_energy": "H 84%, N 16%", "motion": "bends N₂H₄ groups"}, {"frequency_cm-1": 1642, "symmetry": "A′ (⊥ b)", "relative_intensity": 11, "raman_active": true, "kinetic_energy": "H 92%", "motion": "bends N₂H₄ groups"}, {"frequency_cm-1": 1647, "symmetry": "A″ (∥ b)", "relative_intensity": 1, "raman_active": true, "kinetic_energy": "H 92%", "motion": "bends N₂H₄ groups"}, {"frequency_cm-1": 1656, "symmetry": "A″ (∥ b)", "relative_intensity": 0, "raman_active": true, "kinetic_energy": "H 93%", "motion": "bends N₂H₄ groups"}, {"frequency_cm-1": 1662, "symmetry": "A′ (⊥ b)", "relative_intensity": 11, "raman_active": true, "kinetic_energy": "H 95%", "motion": "bends N₂H₄ groups"}, {"frequency_cm-1": 1675, "symmetry": "A″ (∥ b)", "relative_intensity": 0, "raman_active": true, "kinetic_energy": "H 96%", "motion": "bends N₂H₄ groups"}, {"frequency_cm-1": 1677, "symmetry": "A′ (⊥ b)", "relative_intensity": 0, "raman_active": true, "kinetic_energy": "H 95%", "motion": "bends N₂H₄ groups"}, {"frequency_cm-1": 1682, "symmetry": "A′ (⊥ b)", "relative_intensity": 5, "raman_active": true, "kinetic_energy": "H 96%", "motion": "bends N₂H₄ groups"}, {"frequency_cm-1": 1704, "symmetry": "A″ (∥ b)", "relative_intensity": 5, "raman_active": true, "kinetic_energy": "H 97%", "motion": "bends N₂H₄ groups"}, {"frequency_cm-1": 2339, "symmetry": "A′ (⊥ b)", "relative_intensity": 89, "raman_active": true, "kinetic_energy": "H 95%", "motion": "stretches B–H"}, {"frequency_cm-1": 2346, "symmetry": "A″ (∥ b)", "relative_intensity": 0, "raman_active": true, "kinetic_energy": "H 97%", "motion": "stretches B–H"}, {"frequency_cm-1": 2367, "symmetry": "A′ (⊥ b)", "relative_intensity": 78, "raman_active": true, "kinetic_energy": "H 94%", "motion": "stretches B–H"}, {"frequency_cm-1": 2375, "symmetry": "A″ (∥ b)", "relative_intensity": 55, "raman_active": true, "kinetic_energy": "H 93%", "motion": "stretches B–H antisymmetrically"}, {"frequency_cm-1": 2383, "symmetry": "A′ (⊥ b)", "relative_intensity": 100, "raman_active": true, "kinetic_energy": "H 91%", "motion": "stretches B–H antisymmetrically"}, {"frequency_cm-1": 2385, "symmetry": "A″ (∥ b)", "relative_intensity": 35, "raman_active": true, "kinetic_energy": "H 91%", "motion": "stretches B–H antisymmetrically"}, {"frequency_cm-1": 2457, "symmetry": "A′ (⊥ b)", "relative_intensity": 48, "raman_active": true, "kinetic_energy": "H 92%", "motion": "stretches B–H antisymmetrically"}, {"frequency_cm-1": 2458, "symmetry": "A″ (∥ b)", "relative_intensity": 79, "raman_active": true, "kinetic_energy": "H 92%", "motion": "stretches B–H antisymmetrically"}, {"frequency_cm-1": 3402, "symmetry": "A′ (⊥ b)", "relative_intensity": 0, "raman_active": true, "kinetic_energy": "H 96%", "motion": "stretches N–H symmetrically"}, {"frequency_cm-1": 3403, "symmetry": "A″ (∥ b)", "relative_intensity": 4, "raman_active": true, "kinetic_energy": "H 96%", "motion": "stretches N–H symmetrically"}, {"frequency_cm-1": 3410, "symmetry": "A′ (⊥ b)", "relative_intensity": 12, "raman_active": true, "kinetic_energy": "H 96%", "motion": "stretches N–H symmetrically"}, {"frequency_cm-1": 3410, "symmetry": "A″ (∥ b)", "relative_intensity": 4, "raman_active": true, "kinetic_energy": "H 96%", "motion": "stretches N–H symmetrically"}, {"frequency_cm-1": 3416, "symmetry": "A″ (∥ b)", "relative_intensity": 0, "raman_active": true, "kinetic_energy": "H 96%", "motion": "stretches N–H symmetrically"}, {"frequency_cm-1": 3416, "symmetry": "A′ (⊥ b)", "relative_intensity": 3, "raman_active": true, "kinetic_energy": "H 96%", "motion": "stretches N–H symmetrically"}, {"frequency_cm-1": 3420, "symmetry": "A′ (⊥ b)", "relative_intensity": 4, "raman_active": true, "kinetic_energy": "H 96%", "motion": "stretches N–H symmetrically"}, {"frequency_cm-1": 3421, "symmetry": "A″ (∥ b)", "relative_intensity": 6, "raman_active": true, "kinetic_energy": "H 96%", "motion": "stretches N–H symmetrically"}, {"frequency_cm-1": 3483, "symmetry": "A′ (⊥ b)", "relative_intensity": 17, "raman_active": true, "kinetic_energy": "H 91%", "motion": "stretches N–H antisymmetrically"}, {"frequency_cm-1": 3483, "symmetry": "A″ (∥ b)", "relative_intensity": 20, "raman_active": true, "kinetic_energy": "H 91%", "motion": "stretches N–H antisymmetrically"}, {"frequency_cm-1": 3486, "symmetry": "A′ (⊥ b)", "relative_intensity": 47, "raman_active": true, "kinetic_energy": "H 92%", "motion": "stretches N–H antisymmetrically"}, {"frequency_cm-1": 3487, "symmetry": "A″ (∥ b)", "relative_intensity": 13, "raman_active": true, "kinetic_energy": "H 92%", "motion": "stretches N–H antisymmetrically"}, {"frequency_cm-1": 3488, "symmetry": "A″ (∥ b)", "relative_intensity": 2, "raman_active": true, "kinetic_energy": "H 91%", "motion": "stretches N–H antisymmetrically"}, {"frequency_cm-1": 3489, "symmetry": "A′ (⊥ b)", "relative_intensity": 10, "raman_active": true, "kinetic_energy": "H 91%", "motion": "stretches N–H antisymmetrically"}, {"frequency_cm-1": 3499, "symmetry": "A′ (⊥ b)", "relative_intensity": 3, "raman_active": true, "kinetic_energy": "H 91%", "motion": "stretches N–H antisymmetrically"}, {"frequency_cm-1": 3499, "symmetry": "A″ (∥ b)", "relative_intensity": 24, "raman_active": true, "kinetic_energy": "H 91%", "motion": "stretches N–H antisymmetrically"}]}, "ground_state": {"method": "r²SCAN", "program": "dft", "energy_above_hull_meV_per_atom": 227, "magnetic_order": "none"}, "notes_on_the_results": {"notes": ["The second strongest line, at 2339 cm⁻¹, is 89% as strong as the strongest, so a small error could make them change places.", "The Born charges, as means over directions and each element's atoms, are 1.05 for Na, 0.26 for B, −0.44 for N and 0.04 for H. A line's dipole needn't follow from the mean Born charges, since their principal values run from −0.72 to 0.47 for H."]}, "run_times": {"this_property": ["r²SCAN DFPT Γ-point phonons, permittivity and Born charges with their ground state (36 atoms, 30 k-points, further k-points of its own for the field's response): 63 s on 16 vCPUs (Intel Xeon)."]}}